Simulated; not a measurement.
{"formula": "SrVHO2", "space_group": "P4/mmm", "property": "electronic permittivity and Born charges", "method": {"name": "HSE06 perturbation theory, with the ions held, on the structure from r²SCAN, in its magnetic order", "program": "dft", "known_error": "In our tests of HSE06 on 15 magnetic insulators, beside four in which it gave no value or didn't finish, the electronic permittivity was typically 6% from the measured one, and no crystal's mean error was much over 10%, except in two compounds of Eu, whose values were 20 and 51% too high, but no tested crystal was molecular or hydrogen-bonded."}, "notes": ["The indices and the reflectance, at normal incidence, hold well below the gap and above the vibrations, and the polarisability is by Clausius and Mossotti's relation. A single permittivity is a mean over directions, and the single index and the reflectance follow from the mean electronic permittivity. The principal indices are listed lowest first, and the birefringence is their spread.", "Tensors have x along a and y in the plane of a and b, and a Born tensor is that of the atom at its site's listed position, with a row for each direction of the field.", "The structure's stability wasn't tested in HSE06.", "The remaining notes are on the crystal's structure and ground state.", "r²SCAN can choose the wrong magnetic order, or give one to a crystal that really has none."], "caution": "Some of these results are doubtful; see the notes after them.", "values": {"electronic_permittivity": 4.99, "refractive_index": 2.23, "principal_refractive_indices": [2.221, 2.239, 2.239], "birefringence": 0.018, "reflectance_below_the_gap": 0.145, "electronic_polarisability_Å3_per_formula_unit": 7.7, "electronic_permittivity_tensor": [[5.01, 0, 0], [0, 5.01, 0], [0, 0, 4.93]], "born_charges_e": [{"site": "Sr", "mean": 2.56, "tensor": [[2.49, 0, 0], [0, 2.49, 0], [0, 0, 2.71]]}, {"site": "V", "mean": 3.69, "tensor": [[4.28, 0, 0], [0, 4.28, 0], [0, 0, 2.51]]}, {"site": "O", "mean": -2.67, "tensor": [[-4.33, 0, 0], [0, -2.04, 0], [0, 0, -1.64]]}, {"site": "H", "mean": -0.91, "tensor": [[-0.39, 0, 0], [0, -0.39, 0], [0, 0, -1.93]]}]}, "structure": {"cell": {"a": 3.929, "c": 3.661}, "sites": [["Sr", "1a", 0, 0, 0], ["V", "1d", 0.5, 0.5, 0.5], ["O", "2e", 0, 0.5, 0.5], ["H", "1c", 0.5, 0.5, 0]], "relaxed_in": "r²SCAN", "starting_structure": "a calculated one from the Open Quantum Materials Database"}, "ground_state": {"method": "r²SCAN", "program": "dft", "energy_above_hull_meV_per_atom": 0, "magnetic_order": "antiferromagnetic"}, "notes_on_the_results": {"notes": ["Where the gap without exact exchange is narrow or closed, as it is here, HSE06's electronic permittivity can be far off.", "The remaining notes are on the crystal's structure and ground state.", "Without a U, the gap in r²SCAN of a compound with moments on an open d shell can be several times too narrow."]}, "run_times": {"this_property": ["HSE06 single point (10 atoms, 75 k-points, spin-polarised): 18 s on 16 vCPUs (AMD EPYC).", "HSE06 DFPT permittivity and Born charges with their ground state (10 atoms, 75 k-points, further k-points of its own for the field's response, spin-polarised): 8.5 min on 16 vCPUs (AMD EPYC).", "Together these used 2.3 vCPU-hours."]}}